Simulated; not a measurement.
{"formula": "Ni12GeSb3", "space_group": "P4/mmm", "property": "Mössbauer parameters", "of": {"nucleus": "121Sb"}, "method": {"name": "r²SCAN", "program": "dft", "known_error": "In our tests its isomer shifts missed 16 measured ones by 0.5 mm/s on average, and its quadrupole couplings missed 83 measured ones of various elements, three of them Sb's, by 10% in the median."}, "notes": ["The parameters are for atoms at rest. Velocities are for the γ ray of 37.13 keV. The coupling is eQVzz, for the ground level's tabulated quadrupole moment Q of −543 mb (Stone, IAEA, INDC(NDS)-0833, 2021). A site's number counts its element's sites in the structure's order.", "The isomer shift is against InSb, from the density at the nucleus by a straight line that is fitted to the measured shifts of 16 sites. In our tests that line put InSb itself at +0.47 mm/s, and not at zero. How well it ranks similar crystals hasn't been tested.", "Spin–orbit coupling is left out, which can move the gradients at and beside Sb. In our tests it moved some heavy elements' by next to nothing, and Bi's in Bi₂Se₃ by over half."], "caution": "Some of these results are doubtful; see the notes after them.", "structure": {"cell": {"a": 3.659, "c": 14.565}, "sites": [["Ni", "1a", 0, 0, 0], ["Ni", "1b", 0, 0, 0.5], ["Ni", "2g", 0, 0, 0.2448], ["Ni", "4i", 0, 0.5, 0.1164], ["Ni", "4i", 0, 0.5, 0.3724], ["Ge", "1c", 0.5, 0.5, 0], ["Sb", "1d", 0.5, 0.5, 0.5], ["Sb", "2h", 0.5, 0.5, 0.2441]], "relaxed_in": "r²SCAN", "starting_structure": "a calculated one from the Alexandria database"}, "values": {"sites": {"Sb1": {"isomer_shift_mm_per_s": 3.12, "quadrupole_coupling_mm_per_s": -0.14, "Vzz_1e21_V_per_m2": 0.31, "asymmetry": 0, "Vzz_axis": "along c"}, "Sb2": {"isomer_shift_mm_per_s": 2.99, "quadrupole_coupling_mm_per_s": -0.66, "Vzz_1e21_V_per_m2": 1.5, "asymmetry": 0, "Vzz_axis": "along c"}}, "mean_isomer_shift_mm_per_s": 3.03}, "ground_state": {"method": "r²SCAN", "program": "dft", "energy_above_hull_meV_per_atom": 35, "magnetic_order": "none"}, "notes_on_the_results": {"notes": ["At Sb1, a coarser mesh of k-points changes the quadrupole coupling by 0.01 mm/s.", "By Löwdin's projections, Sb1's valence shell holds 1.61 s and 3.61 p electrons, of which the p orbital along the axis of Vzz holds 1.21 electrons, and the two across it 1.20 each on average; Sb2's valence shell holds 1.61 s and 3.59 p electrons, of which the p orbital along the axis of Vzz holds 1.19 electrons, and the two across it 1.20 each on average. These counts move charge from anions to cations, so they compare only between sites with like neighbours, and to about 0.03 electron. In our tests an imbalance of under 0.2 electron followed the gradient poorly. In a few test crystals an s electron was worth about −19 mm/s of shift, and a p electron +1."]}, "run_times": {"this_property": ["r²SCAN single point with electric field gradients (16 atoms, 972 k-points): 37 s on 16 vCPUs (Intel Xeon).", "r²SCAN single point with electric field gradients (16 atoms, 484 k-points): 75 s on 4 vCPUs (Intel Xeon).", "r²SCAN single point (16 atoms, 1,176 k-points): 28 s on 16 vCPUs (AMD EPYC).", "Together these used 22 vCPU-minutes."]}}